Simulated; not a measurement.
{"formula": "SrNiO3", "space_group": "P6_3mc", "property": "band gap under pressure", "method": {"name": "r²SCAN+U (U = 2.4 eV on Ni), from cells of slightly less and more volume with the shape and atoms relaxed, at 0 K", "program": "dft", "known_error": "In our tests of r²SCAN on nine mostly stiff crystals without moments, the gap's dE/d ln V was on average 1.0 eV from the measured one and its dE/dP 7 meV per GPa, though a soft crystal's error per GPa can be many times that."}, "notes": ["The remaining notes are on the crystal's structure and ground state.", "In a compound of low-spin Fe, Co or Ni without moments, the gap in r²SCAN+U can be too wide as well as too narrow."], "caution": "Some of these results are doubtful; see the notes after them.", "structure": {"cell": {"a": 5.386, "c": 4.765}, "sites": [["Sr", "2b", "1/3", "2/3", 0], ["Ni", "2a", 0, 0, 0.1888], ["O", "6c", 0.1532, 0.8468, 0.4371]], "relaxed_in": "r²SCAN+U (U = 2.4 eV on Ni)", "starting_structure": "a calculated one from the Alexandria database"}, "values": {"gap_slope_with_pressure_meV_per_GPa": -1.9, "gap_slope_with_log_volume_eV": 0.16, "least_direct_gap_slope_with_log_volume_eV": 0.48, "hydrostatic_bulk_modulus_GPa": 85.4}, "ground_state": {"method": "r²SCAN+U", "program": "dft", "energy_above_hull_meV_per_atom": 16, "band_gap_eV": 1.78, "magnetic_order": "none"}, "notes_on_the_results": {"notes": ["With 2% less and more volume (steps of 0.02 in ln V), and the shape and atoms relaxed, the pressure changes by +1.80 and −1.62 GPa, which is a bulk modulus of 85.4 GPa. Each 1% of volume changes a by 0.35% and c by 0.31%.", "The r²SCAN+U gap changes by −4 meV when squeezed and by +2 meV when stretched, so dE/d ln V is 0.16 eV and dE/dP is −1.9 meV per GPa.", "The least direct gap changes by −11 meV when squeezed and by +8 meV when stretched, so its dE/d ln V is 0.48 eV and its dE/dP is −5.6 meV per GPa.", "Its elastic constants didn't settle whether the structure is mechanically stable, and these results are for it with its symmetry kept.", "A slope of under 1 eV in the volume is within the method's error, so even its sign is unsure.", "The remaining notes are on the crystal's structure and ground state.", "The crystal lies 16 meV per atom above another structure of this formula, one from our own calculations in space group Pnma."]}, "run_times": {"this_property": ["r²SCAN+U relaxation in a fixed cell, 5 runs (10 atoms, 392 k-points): from 13 s (1 step) to 28 s (4 steps) on 4 vCPUs (AMD EPYC), summing to 1.7 min.", "r²SCAN+U single point with band energies, 3 runs (10 atoms, 392 k-points): from 12 s (bands at 30 k-points) to 14 s (bands at 38 k-points) on 4 vCPUs (AMD EPYC), summing to 39 s.", "Together these used 9.3 vCPU-minutes."]}}